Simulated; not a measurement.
{"formula": "Sc3Mg4Pd4", "space_group": "Immm", "property": "optical response and colour of a metal", "method": {"name": "r²SCAN", "program": "dft", "known_error": "In our tests on 21 metals, its reflectance near 633 nm missed the measured one by 4 percentage points in the median, but by 19 to 28 in copper, TiN and AuAl₂, and in an earlier test by 38 in VN."}, "notes": ["The spectrum is that of independent particles, without local fields or spin–orbit coupling. The free electrons' damping isn't calculated, but taken as 0.1 eV. The transitions between bands are smeared by 0.1 eV, and their lifetimes, which would smooth peaks and dips, are left out.", "A reflectance is a flat surface's at normal incidence, and the colour is that of its mirror reflection in daylight. They and ε are means over polarisations. The film is free-standing and has that mean ε, and the sunlight is AM1.5G. The sphere is far smaller than the wavelength, and a value for a range is a mean over photon energy. The dip is the lowest clear local minimum from 390 to 750 nm, and its place is only rough.", "The lowest plasmon is taken as the first energy at which ε₁ rises through zero with an ε₂ under 2, or under 5 if that zero is sharp. The strongest peak of energy loss can lie far higher. Over 8 eV ε₁ often grazes zero, so the plasmon can be many eV wide, and another zero could have counted. Its energy hasn't been tested against measurement."], "values": {"unscreened_plasma_energy_of_free_electrons_eV": 4.08, "least_unscreened_plasma_energy_over_polarisations_eV": 3.92, "polarisation_of_plasmon_and_onset": "none, as they are those of the mean ε", "lowest_plasmon_eV": 10.39, "interband_onset_eV": null, "reflectance_percent": {"450 nm": 46, "550 nm": 63, "633 nm": 68, "650 nm": 69}, "permittivity_at_633_nm": {"ε1": -10, "ε2": 10}, "dip_in_reflectance": {"wavelength_nm": 410, "reflectance_percent": 38}, "interband_ε2": {"0.5 eV": 108, "0.75 eV": 67, "1 eV": 43, "1.25 eV": 29, "1.5 eV": 17, "2 eV": 9.8, "3 eV": 7.2, "5 eV": 6.3}, "plasmonic_quality_−ε1/ε2_at_633_nm": 0.99, "colour_CIELAB": {"L*": 83, "a*": -1, "b*": 15, "C*": 15}, "sunlight_absorbed_by_an_opaque_piece_percent": 31, "daylight_through_a_10_nm_film_percent": 41, "width_of_hyperbolic_range_eV": 0.0, "absorption_of_a_small_sphere_in_water_um2_per_um3": {"400 to 700 nm": 29, "700 to 1350 nm": 3.9}, "mean_interband_ε2_from_800_to_2500_nm": 47}, "structure": {"cell": {"a": 3.293, "b": 8.056, "c": 15.82}, "sites": [["Sc", "2a", 0, 0, 0], ["Sc", "4j", 0.5, 0, 0.4003], ["Mg", "8l", 0, 0.3139, 0.3333], ["Pd", "4h", 0, 0.2062, 0.5], ["Pd", "4i", 0, 0, 0.2619]], "relaxed_in": "r²SCAN", "starting_structure": "a calculated one from the Alexandria database"}, "ground_state": {"method": "r²SCAN", "program": "dft", "energy_above_hull_meV_per_atom": 59, "magnetic_order": "none"}, "notes_on_the_results": {"notes": ["The free electrons' plasma energy is 4.08 eV (4.3 along a, 4.0 along b and 3.9 along c). The mean ε₁ first rises through zero at 3.11 eV, but with an ε₂ of 8.0 that is too damped to count as a plasmon. The lowest zero that is sharp, or has little loss, is the plasmon at 10.39 eV.", "Up to 8 eV, the mean ε₂ of the transitions between bands has a local peak of 9.0 at 3.4 eV. It is already over 1 at 0.3 eV, the lowest energy that is looked at, so no onset is given. A clear window, in which it stays under 1 just above the plasmon, is looked for only where the plasmon lies under 5 eV.", "At 633 nm, by axis, ε is −13 + 9.3i along a, −9.9 + 10i along b and −7.0 + 11i along c. Depending on the polarisation, it reflects 76% along a, 68% along b and 60% along c, a contrast of 15 points by the unrounded values.", "Between 0.5 and 5 eV, a small sphere of it in water absorbs with its most prominent peak at 2.76 eV, where its cross-section for each volume is 44 μm² per μm³ and ε is −3.6 + 5.3i for the polarisation that absorbs most. By 5 eV that cross-section has risen further, to 82. The sphere's plasmon needs ε₁ near −3.5 and a small ε₂.", "From 2.90 eV to 3.30 eV, ε₁ is negative for one polarisation and positive for another. But to count as hyperbolic it has to be larger in size than ε₂ in both, and no such range is 0.05 eV wide. Within that stretch it comes nearest at 3.17 eV, where ε is −1.1 + 7.2i along a, 1.4 + 8.9i along b and −0.28 + 9.2i along c."]}, "run_times": {"this_property": ["r²SCAN single point with independent-particle optics (11 atoms, 320 k-points, 160-point k-mesh for the optics, 171 bands, k·p interpolation between the k-points): 90 s on 4 vCPUs (AMD EPYC)."]}}